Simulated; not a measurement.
{"formula": "MgPtAl3", "space_group": "Pnma", "property": "Bader charges", "method": {"name": "r²SCAN, with Bader's analysis of the density", "program": "our DFT code", "known_error": "In our tests on over 100 crystals, our DFT code's and VASP's mean charges of an element differed by 0.01 e in the median, and by about 0.3 e at most, in perchlorates, where our DFT code's match a calculation with all the electrons."}, "notes": ["Sites are numbered by element in the order of the structure's list, and are given only where an element's atoms differ by 0.05 e or more.", "A Bader charge is not an oxidation state: in a salt it's usually smaller, and in an alloy it also counts how the atoms share the space.", "Our own script averages the atoms' charges, and gives any maximum of the density on a bond between two like atoms of a non-metal or metalloid to those atoms.", "Electrons between the atoms, as in an electride, count as an atom's unless the density has a maximum there.", "The values leave out spin–orbit coupling."], "values": {"mean_charges_e": {"Mg": 1.54, "Pt": -4.54, "Al": 1.0}, "charges_of_unlike_sites_e": {"Al1": 1.5, "Al2": 0.52, "Al3": 0.98}, "mean_basin_volumes_Å3": {"Mg": 7.4, "Pt": 39.4, "Al": 14.0}}, "structure": {"cell": {"a": 8.243, "b": 3.948, "c": 10.895}, "sites": [["Mg", "4c", 0.1606, 0.25, 0.0181], ["Pt", "4c", 0.15, 0.25, 0.6311], ["Al", "4c", 0.0446, 0.25, 0.4137], ["Al", "4c", 0.3229, 0.25, 0.2844], ["Al", "4c", 0.4303, 0.25, 0.7132]], "relaxed_in": "r²SCAN", "starting_structure": "a calculated one from the Alexandria database"}, "ground_state": {"method": "r²SCAN", "program": "our DFT code", "energy_above_hull_meV_per_atom": 73, "magnetic_order": "none"}, "run_times": {"this_property": ["Our DFT code, r²SCAN single point with Bader charges (20 atoms, 264 k-points): 19 s on 16 vCPUs (AMD EPYC)."]}}